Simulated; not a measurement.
{"formula": "MnRuIr6", "space_group": "P-6m2", "property": "relaxed structure and formation energy", "method": {"name": "r²SCAN", "program": "dft", "known_error": "On magnetic metals in our tests, it missed measured formation enthalpies by 0.08 eV per atom and volumes by 2% on average. Its competing phases and elements may have used any of our builds. Put on one zero, their energies agreed within 0.13 meV per atom in nine of ten, but about one magnetic run in fifty ended in another state."}, "notes": ["A learned potential took the relaxation's first steps, and DFT finished it. No distortion of lower symmetry was looked for, except any that an order of spins or orbitals brings, so the crystal may be unstable against one.", "The values with spin–orbit coupling rest on a further run, with no atom moved and the spins started along c. All the others leave it out.", "The hull is built from a list of measured and predicted phases of these elements, in the same method. Most of those were relaxed by a learned potential and then loosely by DFT, which in a few left the potential's cell as it was.", "In our tests the cohesive energies of 22 transition metals missed by 0.4 eV per atom on average, and a compound carries its elements' errors in proportion.", "The states at the Fermi level are averaged over about 0.1 eV.", "A label such as Ir1 counts that element's sites, in the structure's order.", "The formation energy is relative to antiferromagnetic δ-Mn (lower in r²SCAN than its usual form), hcp Ru and fcc Ir.", "Our list of phases has no other structure of this formula, so none was compared.", "r²SCAN can give a metal moments that are too large, or that the real one lacks, and can choose the wrong order."], "caution": "Some of these results are doubtful; see the notes after them.", "structure": {"cell": {"a": 5.45, "c": 4.354}, "sites": [["Mn", "1a", 0, 0, 0], ["Ru", "1d", "1/3", "2/3", 0.5], ["Ir", "3j", 0.4979, 0.5021, 0], ["Ir", "3k", 0.8332, 0.1668, 0.5]], "relaxed_in": "r²SCAN", "before_relaxation": {"source": "a calculated one from the Open Quantum Materials Database", "space_group": "P-6m2", "cell": {"a": 5.456, "c": 4.346}, "sites": [["Mn", "1a", 0, 0, 0], ["Ru", "1d", "1/3", "2/3", 0.5], ["Ir", "3j", 0.4994, 0.5006, 0], ["Ir", "3k", 0.8363, 0.1637, 0.5]]}}, "values": {"formation_energy_eV_per_atom": -0.129, "energy_above_hull_meV_per_atom": 19, "cohesive_energy_eV_per_atom": 6.66, "band_gap_eV": 0.0, "states_at_fermi_level_per_eV_per_atom": 0.84, "unenhanced_sommerfeld_coefficient_mJ_per_K2_per_mol_of_atoms": 1.97, "density_g_per_cm3": 19.41, "volume_Å3_per_atom": 14.0, "magnetic_order": "antiferromagnetic", "kind_of_order_is_decided_in_this_method": true, "net_moment_μB_per_formula_unit": 0.0, "formation_energy_with_spin_orbit_eV_per_atom": -0.131, "band_gap_with_spin_orbit_eV": 0.0, "states_at_fermi_level_with_spin_orbit_per_eV_per_atom": 0.86, "dimensions_of_bonding": 3, "is_polar": false, "nearest_neighbours_Å": {"Ru–Ir": 2.67, "Mn–Ir": 2.69}, "neighbours": {"Mn": "12 Ir (6 at 2.69 and 6 at 2.73 Å) [anticuboctahedron]", "Ru": "12 Ir (6 at 2.67 and 6 at 2.73 Å) [anticuboctahedron]", "Ir1": "2 Ru at 2.67 Å, 8 Ir (6 at 2.69 and 2 at 2.76 Å) and 2 Mn at 2.73 Å [anticuboctahedron]", "Ir2": "2 Mn at 2.69 Å, 8 Ir (4 at 2.69, 2 at 2.72 and 2 at 2.73 Å) and 2 Ru at 2.73 Å [anticuboctahedron]"}, "shortest_distances_of_other_pairs_Å": {"Mn–Ru": 3.83}, "lowest_mixture_of_other_formulas": [{"formula": "MnIr7", "space_group": "Fm-3m", "share_of_atoms": 0.667, "formation_energy_eV_per_atom": -0.144, "structure_is_from": "Alexandria"}, {"formula": "RuIr", "space_group": "Pmma", "share_of_atoms": 0.25, "formation_energy_eV_per_atom": -0.052, "structure_is_from": "our own calculations"}, {"formula": "MnIr", "space_group": "P4/mmm", "share_of_atoms": 0.083, "formation_energy_eV_per_atom": -0.471, "structure_is_by_analogy": true}], "energy_above_that_mixture_meV_per_atom": 19}, "notes_on_the_results": {"notes": ["A non-collinear magnetic order, of which none was calculated, is likely to be lower."]}, "run_times": {"relaxation_and_ground_state": ["The learned potential PET-OMat, first guess at the structure, which DFT may not use (8 atoms): 15 s on 4 vCPUs (Intel Xeon).", "r²SCAN single point, 7 runs (spin-polarised): from 16 s (8 atoms, 150 k-points) to 41 s (16 atoms, 245 k-points, light settings) on 4 vCPUs (Intel Xeon), summing to 2.9 min.", "r²SCAN single point, 4 runs (16 atoms, spin-polarised): from 12 s (288 k-points, light settings) to 18 s (392 k-points) on 16 vCPUs (AMD EPYC), summing to 62 s.", "r²SCAN relaxation, 3 runs (spin-polarised): from 9 s (8 atoms, 441 k-points, 5 steps) to 19 s (8 atoms, 972 k-points, 4 steps) on 16 vCPUs (AMD EPYC), summing to 42 s.", "r²SCAN single point with band energies (16 atoms, 392 k-points, bands at 192 k-points, spin-polarised): 84 s on 16 vCPUs (Intel Xeon).", "r²SCAN single point with density of states (16 atoms, 108 k-points, 864-point k-mesh for the density of states, spin-polarised): 82 s on 16 vCPUs (Intel Xeon).", "r²SCAN+SOC single point with density of states (16 atoms, 108 k-points, 864-point k-mesh for the density of states): 63 s on 16 vCPUs (AMD EPYC).", "Together these used 1.7 vCPU-hours."]}}